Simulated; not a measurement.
{"formula": "UO2Br2", "space_group": "Pnma", "property": "electric field gradients and quadrupole couplings", "method": {"name": "r²SCAN", "program": "dft", "known_error": "In our tests on 74 crystals, 83 quadrupole couplings of various elements lay typically 10% from the measured ones, and within 25% four times in five, though small ones can be far off."}, "notes": ["The gradients are for atoms at rest. Vzz is the tensor's principal value of largest size. A coupling is the size of eQVzz/h, for the isotope's tabulated quadrupole moment Q (Stone, IAEA, INDC(NDS)-0833, 2021). A site's number counts its element's sites in the structure's order. The gradients are calculated with harder PAW data than usual, which can change the gradients at elements other than U by about a tenth.", "Spin–orbit coupling is left out, which can move the gradients at and beside U. In our tests it moved some heavy elements' by next to nothing, and Bi's in Bi₂Se₃ by over half.", "The remaining notes are on the crystal's structure and ground state.", "Where empty 5f levels set the gap, that in r²SCAN can be far narrower than a hybrid functional's, and we haven't tested it against measurement.", "With spin–orbit coupling a gap in r²SCAN is usually too narrow, so it needn't be nearer the real one than the gap without."], "structure": {"cell": {"a": 5.93, "b": 8.93, "c": 8.914}, "sites": [["U", "4c", 0.0708, 0.25, 0.0739], ["O", "4c", 0.2822, 0.25, 0.9382], ["O", "4c", 0.3567, 0.25, 0.2787], ["Br", "8d", 0.2082, 0.5584, 0.1182]], "relaxed_in": "r²SCAN", "starting_structure": "a guess, made by putting other elements into another crystal's structure, and relaxing or resizing it with learned potentials"}, "values": {"sites": {"U": {"Vzz_1e21_V_per_m2": 57.6, "asymmetry": 0.09, "Vzz_axis": "towards a neighbouring O"}, "O1": {"Vzz_1e21_V_per_m2": 0.5, "asymmetry": 0.12, "isotope": "17O", "quadrupole_coupling_size_MHz": 0.307, "highest_NQR_line_MHz": 0.092}, "O2": {"Vzz_1e21_V_per_m2": 2.43, "asymmetry": 0.09, "isotope": "17O", "quadrupole_coupling_size_MHz": 1.5, "highest_NQR_line_MHz": 0.451}, "Br": {"Vzz_1e21_V_per_m2": -17.0, "asymmetry": 0.67, "isotope": "79Br", "quadrupole_coupling_size_MHz": 127, "highest_NQR_line_MHz": 68.0}}}, "ground_state": {"method": "r²SCAN", "program": "dft", "energy_above_hull_meV_per_atom": 0, "magnetic_order": "none"}, "notes_on_the_results": {"notes": ["Among the atoms of U, Vzz lies along 2 different directions."]}, "run_times": {"this_property": ["r²SCAN single point with electric field gradients (20 atoms, 90 k-points, 800 eV cutoff): 79 s on 16 vCPUs (Intel Xeon)."]}}